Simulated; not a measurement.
{"material": "amorphous SiO₂/largely crystalline HfO₂ with an oxide layer of 75% Gd and 25% Sr", "family": "dipole layers between amorphous silica and largely crystalline hafnia", "design": {"dopant": "Sr", "codopant": "Gd", "share": 75}, "added_cations_1e14_per_cm2": {"Gd": 5.44, "Sr": 1.81}, "method": "Learned potentials made this structure. NEP89 quenched the two films, and PET-MAD relaxed them, and then, with every mass set to 25 u, melted the middle of the stack at 5000 K, held it at 3200 K for 4.5 ps, cooled it to 1400 K in 9 ps and then to 100 K, and relaxed it. r²SCAN in VASP at 420 eV (PAW, Γ point, dipole correction) then relaxed it for up to 12 steps, towards 0.12 eV/Å. Atoms tagged 0 stayed where the potentials put them, and those tagged 2 moved as one body. A threshold shift is the vacuum step of a blank, which is the same stack with a layer of HfO₂, less this stack's. The learned potential is poor for open 4f shells, so it melted Y in place of Gd, and only the DFT relaxation tells the two apart. There Gd is trivalent, with its 4f electrons held in the core, so their levels are left out of the gap. Our DFT code has no PAW file of Eu, Gd or Yb with 4f in the core, so VASP calculated these cells. The undoped ones are our DFT code's.", "check_against_measurements": "This method missed its check: for six elements, differences between mean shifts were 0.32 V off, where 0.25 was allowed and predicting no change gives 0.44. That supports a large change's direction, and not its size. The other quantities are unchecked. Measured with Gd alone, in other stacks: about −0.35 V from a cap of unknown dose, though +0.11 V without the gate's silicon overlayer (Caraveo-Frescas et al., Applied Physics Letters, 2012). Measured with Sr alone, in other stacks: the most negative of five caps of unknown dose (Kirsch et al., Applied Physics Letters, 2008), whose shifts were 0.25 to 0.6 V in size (Sivasubramani et al., VLSI Symposium 2007).", "limits": "There is no silicon channel, gate metal or fixed charge, and the layer was put at the interface by hand. The potentials have no explicit long-range electrostatics. PET-MAD's energies favour large dipoles more than r²SCAN's do, so it probably exaggerates differences between layers. The slab's free faces can set its gap. The melt's height is fixed by an assumed volume for each oxide, which the added thickness mostly repeats.", "note": "This is one small glass. Its step scatters from glass to glass by 0.6 to 1.2 V, depending on the layer, so only the mean of many is a prediction. A state's shares are of its weight inside VASP's PAW spheres, and another division would give other shares.", "zero_of_the_shifts": "The blank only adds HfO₂ to HfO₂, which should shift nothing, yet its vacuum step lies 0.26 ± 0.05 V from that of the stack with no layer, for an unknown cause. So the zero of these shifts is unsure by about that much, and those from the blank were mostly more negative than the measured ones.", "threshold_shift_of_all_cells_V": {"mean": -0.618, "standard_error": 0.074, "cells": 128, "mean_from_the_stack_with_no_layer": -0.353}, "r2SCAN": {"vacuum_step_hafnia_less_silica_eV": -1.768, "slab_gap_eV": 3.529, "highest_filled_state_shares": {"O": 0.96, "Si": 0.01, "Hf": 0.0, "Gd": 0.0, "Sr": 0.03}, "lowest_empty_state_shares": {"O": 0.19, "Si": 0.0, "Hf": 0.8, "Gd": 0.0, "Sr": 0.0}, "threshold_shift_V": 0.268, "largest_force_left_eV_per_angstrom": 0.294, "dopants": {"Gd": {"effective_coordination_number": 5.26, "oxygen_bond_angstrom": 2.292, "share_of_its_oxygens_on_Si": 0.62, "share_of_its_oxygens_on_Hf": 0.58}, "Sr": {"effective_coordination_number": 4.89, "oxygen_bond_angstrom": 2.508, "share_of_its_oxygens_on_Si": 0.33, "share_of_its_oxygens_on_Hf": 0.75}}, "Si_O_Si_bridges": 39, "oxygens_on_one_Si": 18, "O_O_bonds": 0}, "structure_from_the_learned_potentials": {"cell_angstrom": [10.5, 10.5, 29.0], "elements": "O Si O O O O Si O O O Si O O O Si O O Si O Si O Si O O O Si O Si Si O Si Si O O O O Si O O O O O Si O O O O O Si Si Si Si O O O O O O O O Si O O Si Si Si O O Si O Si O O Hf O Hf Hf Hf Hf O Hf O Hf Hf O O Hf O Hf O Hf O Hf O O Hf O O O Hf O Hf O O O O O O O O O O Hf O O O O O O O O O O O Hf Hf Hf O Hf O O Hf O O O O Hf O Hf O Hf O O O Gd O Gd O Gd O O Sr O O O Gd O Gd Sr O Gd O O", "tags": "0101000010011010010001010111010000100011110111101101010110111110100100111122112212211212121122221111122122211221212221111222122111121211122221211111111111111111111", "positions_angstrom": [[2.121, 7.28, 5.089], [5.827, 8.466, 9.762], [10.264, 1.556, 7.824], [5.618, 1.02, 14.098], [2.691, 8.242, 7.579], [8.355, 8.876, 6.644], [4.831, 10.38, 5.973], [0.05, 10.174, 5.863], [4.408, 2.754, 12.459], [6.27, 8.581, 8.212], [0.687, 0.964, 6.601], [1.992, 9.363, 11.424], [1.215, 2.741, 10.012], [10.127, 7.461, 5.46], [6.527, 10.128, 14.567], [0.096, 8.623, 7.876], [5.405, 4.219, 6.239], [4.306, 4.268, 11.857], [1.073, 3.748, 7.429], [0.381, 2.865, 8.583], [3.674, 9.359, 5.395], [9.024, 4.394, 10.367], [3.021, 3.514, 5.566], [5.954, 7.003, 10.432], [0.8, 4.905, 5.105], [2.489, 0.585, 16.222], [2.321, 8.343, 19.067], [5.13, 1.329, 12.554], [0.868, 6.426, 5.673], [4.657, 5.395, 12.895], [1.425, 3.586, 5.854], [3.498, 0.993, 8.196], [4.831, 1.484, 5.499], [4.603, 10.494, 7.565], [6.88, 9.414, 10.518], [6.742, 6.724, 6.482], [9.913, 8.779, 6.414], [4.023, 2.496, 7.798], [3.234, 0.718, 9.756], [0.11, 4.943, 11.029], [5.917, 6.681, 16.401], [7.803, 5.358, 9.784], [6.857, 8.356, 6.726], [7.04, 8.266, 17.996], [5.498, 9.267, 15.42], [9.54, 3.673, 9.02], [8.958, 0.126, 11.618], [1.055, 6.288, 7.292], [2.314, 8.26, 15.039], [6.181, 5.516, 9.837], [1.317, 7.613, 8.182], [7.404, 7.172, 16.814], [0.813, 2.128, 5.451], [7.106, 9.534, 13.172], [2.126, 0.716, 7.343], [4.144, 0.146, 12.117], [2.674, 4.536, 11.434], [6.137, 9.443, 5.73], [8.442, 3.568, 11.544], [1.449, 7.258, 9.723], [3.356, 9.998, 10.844], [0.928, 3.044, 12.819], [10.375, 7.421, 12.889], [5.452, 5.758, 6.852], [7.407, 10.298, 11.719], [3.242, 7.932, 6.061], [4.287, 6.706, 6.246], [4.303, 8.89, 10.129], [4.372, 2.923, 6.255], [5.309, 5.519, 8.459], [1.192, 3.698, 11.367], [8.343, 7.787, 15.632], [9.307, 3.892, 18.522], [9.66, 6.647, 14.66], [2.54, 3.442, 21.89], [4.29, 4.856, 22.376], [1.79, 5.956, 16.806], [9.501, 2.222, 19.584], [4.29, 10.103, 22.389], [6.044, 5.968, 22.095], [7.116, 7.864, 20.0], [9.539, 3.438, 21.894], [0.79, 4.853, 22.376], [3.283, 6.966, 20.055], [1.699, 3.961, 17.473], [2.54, 0.716, 22.093], [9.594, 5.769, 19.337], [4.289, 8.729, 23.861], [9.62, 0.526, 16.188], [7.786, 3.48, 23.848], [2.576, 0.69, 19.571], [2.403, 9.87, 15.119], [9.541, 2.187, 23.477], [2.539, 8.69, 21.906], [4.286, 3.484, 23.846], [0.791, 10.101, 22.389], [1.144, 2.232, 19.65], [7.69, 5.805, 20.241], [0.085, 5.143, 15.754], [8.584, 4.15, 16.383], [2.977, 10.493, 17.664], [7.792, 4.854, 22.379], [0.79, 6.288, 23.906], [5.74, 0.368, 17.933], [4.29, 1.045, 23.906], [6.037, 3.443, 21.892], [6.038, 8.691, 21.906], [9.142, 7.79, 19.566], [7.46, 9.912, 20.256], [0.791, 1.044, 23.907], [0.793, 3.482, 23.846], [6.734, 3.453, 16.787], [2.54, 7.435, 23.485], [4.068, 4.969, 20.343], [7.796, 6.287, 23.909], [9.54, 0.71, 22.098], [6.042, 0.716, 22.095], [0.819, 5.027, 20.248], [7.428, 2.29, 19.892], [4.305, 10.372, 20.303], [0.826, 10.194, 20.187], [9.541, 5.966, 22.091], [9.538, 8.687, 21.904], [4.29, 6.289, 23.905], [6.13, 0.811, 19.795], [7.789, 10.101, 22.391], [6.04, 2.192, 23.476], [6.557, 1.208, 11.774], [2.42, 3.887, 19.354], [9.169, 1.119, 18.114], [10.104, 0.131, 14.267], [2.541, 2.192, 23.475], [2.987, 5.845, 18.442], [2.539, 5.968, 22.09], [0.379, 6.722, 18.12], [0.914, 7.536, 15.428], [0.312, 8.706, 18.829], [7.79, 1.042, 23.911], [9.542, 7.434, 23.485], [0.79, 8.729, 23.861], [6.042, 7.437, 23.487], [2.862, 5.032, 15.304], [7.785, 8.728, 23.862], [1.065, 1.3, 16.35], [4.814, 8.759, 17.48], [3.244, 7.617, 16.252], [4.497, 6.33, 14.743], [3.435, 1.81, 15.727], [0.09, 9.621, 12.549], [3.806, 2.355, 19.243], [2.884, 7.653, 13.652], [6.111, 4.32, 19.123], [10.419, 9.466, 17.143], [5.372, 4.365, 10.65], [9.546, 2.604, 15.591], [1.426, 3.257, 15.303], [7.56, 0.446, 15.523], [5.605, 1.743, 16.29], [8.95, 2.218, 13.222], [5.089, 7.578, 19.532], [1.733, 6.835, 11.701], [8.221, 5.937, 17.534], [8.285, 5.165, 14.697]]}, "structure_after_r2SCAN": {"cell_angstrom": [10.5, 10.5, 29.0], "elements": "O Si O O O O Si O O O Si O O O Si O O Si O Si O Si O O O Si O Si Si O Si Si O O O O Si O O O O O Si O O O O O Si Si Si Si O O O O O O O O Si O O Si Si Si O O Si O Si O O Hf O Hf Hf Hf Hf O Hf O Hf Hf O O Hf O Hf O Hf O Hf O O Hf O O O Hf O Hf O O O O O O O O O O Hf O O O O O O O O O O O Hf Hf Hf O Hf O O Hf O O O O Hf O Hf O Hf O O O Gd O Gd O Gd O O Sr O O O Gd O Gd Sr O Gd O O", "tags": "0101000010011010010001010111010000100011110111101101010110111110100100111122112212211212121122221111122122211221212221111222122111121211122221211111111111111111111", "positions_angstrom": [[2.121, 7.28, 5.089], [5.933, 8.59, 9.786], [10.264, 1.556, 7.824], [5.822, 1.364, 13.97], [2.691, 8.242, 7.579], [8.355, 8.876, 6.644], [4.831, 10.38, 5.973], [0.05, 10.174, 5.863], [4.455, 3.084, 12.506], [6.27, 8.581, 8.212], [0.687, 0.964, 6.601], [2.072, 9.496, 11.411], [1.195, 2.724, 10.002], [10.127, 7.461, 5.46], [6.728, 10.477, 14.452], [0.096, 8.623, 7.876], [5.405, 4.219, 6.239], [4.252, 4.505, 11.711], [1.073, 3.748, 7.429], [0.381, 2.865, 8.583], [3.674, 9.359, 5.395], [9.023, 4.475, 10.273], [3.021, 3.514, 5.566], [6.051, 7.108, 10.405], [0.8, 4.905, 5.105], [2.701, 0.996, 16.134], [2.626, 8.726, 18.891], [5.152, 1.627, 12.489], [0.868, 6.426, 5.673], [4.228, 5.861, 12.568], [1.425, 3.586, 5.854], [3.498, 0.993, 8.196], [4.831, 1.484, 5.499], [4.603, 10.494, 7.565], [7.059, 9.546, 10.434], [6.742, 6.724, 6.482], [9.913, 8.779, 6.414], [4.023, 2.496, 7.798], [3.279, 0.804, 9.763], [0.076, 4.995, 10.849], [6.152, 7.017, 16.265], [7.868, 5.478, 9.626], [6.857, 8.356, 6.726], [7.281, 8.636, 17.857], [5.717, 9.608, 15.317], [9.504, 3.632, 8.981], [8.988, 0.541, 11.461], [1.055, 6.288, 7.292], [2.539, 8.656, 14.962], [6.261, 5.625, 9.783], [1.317, 7.613, 8.182], [7.625, 7.539, 16.665], [0.813, 2.128, 5.451], [7.264, 9.888, 13.039], [2.126, 0.716, 7.343], [4.078, 0.467, 12.193], [2.697, 4.601, 11.098], [6.137, 9.443, 5.73], [8.342, 3.761, 11.483], [1.523, 7.32, 9.729], [3.442, 10.176, 10.918], [1.034, 3.337, 12.743], [10.599, 7.588, 12.796], [5.452, 5.758, 6.852], [7.454, 10.614, 11.542], [3.242, 7.932, 6.061], [4.287, 6.706, 6.246], [4.46, 9.062, 10.312], [4.372, 2.923, 6.255], [5.309, 5.519, 8.459], [1.212, 3.851, 11.216], [8.549, 8.16, 15.471], [9.586, 4.305, 18.39], [9.89, 6.976, 14.575], [2.806, 3.893, 21.73], [4.556, 5.307, 22.216], [2.042, 6.312, 16.679], [9.759, 2.633, 19.438], [4.556, 10.554, 22.229], [6.31, 6.419, 21.936], [7.406, 8.294, 19.837], [9.805, 3.89, 21.734], [1.056, 5.305, 22.216], [3.548, 7.36, 19.92], [1.964, 4.346, 17.344], [2.806, 1.167, 21.933], [9.86, 6.193, 19.173], [4.555, 9.181, 23.701], [9.85, 0.865, 16.038], [8.052, 3.932, 23.689], [2.83, 1.168, 19.492], [2.662, 10.247, 15.096], [9.807, 2.639, 23.318], [2.805, 9.141, 21.746], [4.552, 3.935, 23.687], [1.057, 10.553, 22.229], [1.392, 2.678, 19.55], [7.963, 6.239, 20.091], [0.323, 5.496, 15.662], [8.851, 4.499, 16.282], [3.181, 10.963, 17.598], [8.058, 5.305, 22.219], [1.056, 6.739, 23.747], [5.99, 0.756, 17.828], [4.557, 1.496, 23.746], [6.303, 3.895, 21.732], [6.304, 9.142, 21.746], [9.424, 8.212, 19.411], [7.716, 10.335, 20.102], [1.057, 1.495, 23.748], [1.059, 3.934, 23.687], [7.017, 3.824, 16.7], [2.806, 7.886, 23.325], [4.327, 5.394, 20.202], [8.062, 6.739, 23.75], [9.806, 1.162, 21.938], [6.308, 1.168, 21.936], [1.09, 5.491, 20.109], [7.699, 2.708, 19.75], [4.571, 10.831, 20.164], [1.103, 10.603, 20.037], [9.807, 6.417, 21.932], [9.804, 9.139, 21.745], [4.556, 6.74, 23.745], [6.399, 1.238, 19.663], [8.055, 10.553, 22.231], [6.306, 2.643, 23.317], [6.431, 1.397, 11.509], [2.67, 4.32, 19.215], [9.46, 1.524, 17.97], [10.285, 0.354, 14.139], [2.807, 2.644, 23.315], [3.232, 6.235, 18.314], [2.805, 6.419, 21.931], [0.653, 7.128, 17.974], [1.147, 7.894, 15.296], [0.609, 9.102, 18.689], [8.056, 1.494, 23.751], [9.808, 7.885, 23.325], [1.056, 9.18, 23.701], [6.308, 7.888, 23.327], [3.089, 5.421, 15.156], [8.052, 9.179, 23.703], [1.257, 1.672, 16.197], [4.987, 9.153, 17.423], [3.47, 7.957, 16.144], [4.71, 6.706, 14.556], [3.64, 2.203, 15.598], [0.055, 9.794, 12.35], [4.052, 2.804, 19.098], [3.163, 8.111, 13.582], [6.363, 4.773, 18.962], [10.682, 9.848, 17.017], [5.504, 4.529, 10.708], [9.745, 2.933, 15.467], [1.635, 3.618, 15.112], [7.78, 0.811, 15.377], [5.823, 2.138, 16.179], [9.105, 2.5, 13.147], [5.357, 7.966, 19.433], [2.127, 7.072, 11.716], [8.492, 6.332, 17.383], [8.525, 5.495, 14.597]]}, "run_times": ["melt and quench of 2 cells with the learned potential PET-MAD, 64 runs (163 atoms): 2,127 to 6,183 s each on 4 vCPUs (AMD EPYC, Intel Xeon).", "r²SCAN relaxation in VASP, 128 runs (163 atoms): 764 to 6,133 s each on 16 vCPUs (AMD EPYC, Intel Xeon).", "HSE06 single point in VASP, 4 runs (163 atoms): 1,410 to 1,821 s each on 16 vCPUs (AMD EPYC, Intel Xeon)."]}